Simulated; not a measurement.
{"formula": "BaAgScTe3", "space_group": "P2_1/m", "property": "Bader charges", "method": {"name": "r²SCAN+rVV10, with Bader's analysis of the density", "program": "our DFT code", "known_error": "In our tests on over 100 crystals, our DFT code's and VASP's mean charges of an element differed by 0.01 e in the median, and by about 0.3 e at most, in perchlorates, where our DFT code's match a calculation with all the electrons."}, "notes": ["Sites are numbered by element in the order of the structure's list, and are given only where an element's atoms differ by 0.05 e or more.", "A Bader charge is not an oxidation state: in a salt it's usually smaller, and in an alloy it also counts how the atoms share the space.", "Our own script averages the atoms' charges, and gives any maximum of the density on a bond between two like atoms of a non-metal or metalloid to those atoms.", "The values leave out spin–orbit coupling.", "The remaining notes are on the crystal's structure and ground state.", "r²SCAN+rVV10 puts Cu's and Ag's filled d levels too high, so such a compound's gap is typically 0.6 to 1.1 eV too narrow, and can close.", "With spin–orbit coupling a gap in r²SCAN+rVV10 is usually too narrow, so it needn't be nearer the real one than the gap without."], "values": {"mean_charges_e": {"Ag": 0.04, "Ba": 1.4, "Sc": 1.71, "Te": -1.05}, "charges_of_unlike_sites_e": {"Te1": -1.1, "Te2": -1.21, "Te3": -0.84}, "mean_basin_volumes_Å3": {"Ag": 20.9, "Ba": 28.2, "Sc": 12.0, "Te": 41.7}}, "structure": {"cell": {"a": 8.789, "b": 4.396, "c": 10.037, "beta": 106.37}, "sites": [["Ag", "2e", 0.0779, 0.25, 0.0875], ["Ba", "2e", 0.2126, 0.25, 0.7603], ["Sc", "2e", 0.6805, 0.25, 0.6571], ["Te", "2e", 0.104, 0.25, 0.3727], ["Te", "2e", 0.549, 0.25, 0.3536], ["Te", "2e", 0.735, 0.25, 0.9583]], "relaxed_in": "r²SCAN+rVV10", "starting_structure": "a calculated one from the Alexandria database"}, "ground_state": {"method": "r²SCAN+rVV10", "program": "our DFT code", "energy_above_hull_meV_per_atom": 0, "magnetic_order": "none"}, "run_times": {"this_property": ["Our DFT code, r²SCAN+rVV10 single point with Bader charges (12 atoms, 120 k-points): 14 s on 16 vCPUs (AMD EPYC)."]}}